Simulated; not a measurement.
{"film": "amorphous Al₃O₃N", "guest": "Ba", "method": "Plane-wave PAW DFT in our DFT code, at Γ, in fixed periodic cells with one added atom of the guest. Many starts were proposed by a learned potential, and r²SCAN found every structure here, with a cutoff of 330 eV, coarse grids and a held total spin. Energies are single points at those structures, with a free spin and the program's search for lower electronic states, in r²SCAN, r²SCAN+rVV10 and PBEsol at 570 eV, and in HSE06 and DD-PBE0 at 510 eV. (The cutoffs are smooth, and the program's warnings quote their upper ends, 10% higher.) Another method may prefer another site, spin or path than r²SCAN's. DD-PBE0 is PBE0 with 1/ε∞ of exact exchange, here 0.31. A full shell with a wide gap was tested for a magnetic state only in r²SCAN. There is no spin–orbit coupling, and no thermal or zero-point term. A cell's highest filled and lowest empty Kohn–Sham levels are given where they lie at the guest, shifted for its images, which can put them outside the gap.", "cells": "The film is modelled by 6 periodic cells, with no surface, which were chosen from 12 for a low energy and a wide gap. First the learned potential PET-MAD-S 1.6 quenched them from the melt at a median rate of about 60 K/ps, with springs to keep hot anions from pairing. r²SCAN, in an earlier build of our DFT code, then aged each by keeping whichever of over 100 local disturbances lowered it, and r²SCAN+rVV10 relaxed it to zero stress. This record uses 2 of them.", "check_against_measurements": "We found no measured energy of solution or charge level to check these against. Ten ions' bonds in silica, two silicate glasses and As₂Se₃ were a mean of 3.7% from those in X-ray absorption, and mostly too long, which missed our mark of 3%. The measured ions have compensating charges nearby, which these lack, and six are in a glass of another composition.", "known_errors": "Cells scatter by a median 0.14 eV, and in 10 trials another seed's first search moved the stablest energy by a mean of 0.15 eV (each about 6% of a typical one), and at worst by 0.65 eV. In cells four times as large, 9 energies at charge +1 moved by a mean of 0.02 eV (about 1%), 16 at +2 by 0.10 eV (2%), and 10 at higher charges by 0.25 eV (5%), and at worst by 0.53 eV. About a tenth of charged sites have a potential that is centred away from the guest, and can be further off. VASP's r²SCAN, at the same structures, differed from 21 energies of solution by a mean of 0.04 eV (1.5%). A search twice as hard found a site over 0.1 eV lower for 16 of 81 charges, and ended that much higher for 3. Real films have rarer and deeper sites, and other defects, than a few small cells do, and their density may differ.", "film_alone": {"atoms_in_a_cell": {"Al": 48, "N": 16, "O": 48}, "density_g_per_cm3": 3.19, "r²SCAN_permittivity_at_Γ_as_a_median_of_three_cells": {"static": 8.93, "optical": 3.19}, "gap_at_Γ_eV": {"r²SCAN": 3.8, "r²SCAN+rVV10": 3.74, "PBEsol": 3.14, "HSE06": 4.7, "DD-PBE0": 5.99}}, "definitions": "An energy of solution is that of moving one atom from its own crystal (bcc Ba, relaxed in each semilocal method on a dense mesh), or from the vacuum, to the lowest site found in a cell. Any electrons go to or from the middle of that method's gap. A real contact sets another Fermi level, and each eV higher adds the charge × 1 eV, so a negative energy needn't mean that the metal dissolves. A charge is the whole cell's, and needn't be the guest's oxidation state. Its images are corrected by Kumagai and Oba's scheme. Charges from 0 to +2 were tried. A learned potential relaxed over 100 starts in a cell, in its voids and its bonds, and at each charge r²SCAN relaxed the lowest few and some others. The guest replaces no atom, so a slow reaction with the film could end lower. A charge has values only if r²SCAN leaves no loose electron, hole or spin in the film in at least half of the cells, though the film's own bonds may take up or give a pair of electrons. A level under 0 or over the gap lies in a band. Two of the film's atoms count as bonded up to 0.33 Å over their covalent radii's sum, unless both are Si, Ge, B or P and they share two or more N, O or C neighbours. A bond is listed as broken or made only if their distance also changes by over 0.5 Å, and a metal's contacts with metals, Si or Ge aren't listed.", "references'_moments_μB": {"an_atom_of_its_crystal": {"r²SCAN": 0.0, "r²SCAN+rVV10": 0.1, "PBEsol": 0.0}}, "methods_agree_on": {"the_sign_from_its_crystal": true, "the_sign_from_the_free_atom": true}, "doubts": ["Some of these results are doubtful; see the notes after them."], "notes_on_the_results": {"doubts": ["At charge 0 in cell 2, in r²SCAN, r²SCAN+rVV10, PBEsol, HSE06 and DD-PBE0, an electron lies in the film, away from the guest.", "At charge 0 in cell 2, the program questions the state or energy in HSE06 and DD-PBE0 (gap_may_close).", "At charge 0, the cells' sites rank quite differently in PBEsol than in r²SCAN, so the mean there is probably too high, and its levels unsure.", "At charge +1 in cell 2, in r²SCAN, r²SCAN+rVV10, PBEsol, HSE06 and DD-PBE0, an electron lies in the film, away from the guest.", "At charge +1 in cell 2, the program questions the state or energy in HSE06 and DD-PBE0 (gap_may_close)."]}, "run_times": ["the guest's starting places, by geometry alone, 2 runs: 7 to 8 s each on 4 vCPUs (AMD EPYC 9755).", "relaxations with a learned potential, and not DFT, 12 runs (113 atoms): 4 to 17 s each on one shared H100.", "relaxations at each charge, in r²SCAN at the searches' cutoff, in our DFT code, 2 runs (113 atoms): 29 to 56 s each on one H100.", "single points in r²SCAN, then r²SCAN+rVV10, then PBEsol, with the search for lower states, in our DFT code, 8 runs (112 to 113 atoms): 37 to 368 s each on 8 vCPUs (AMD EPYC, AMD EPYC 9755).", "single points in HSE06, then DD-PBE0, with the search for lower states, in our DFT code, 2 runs (112 atoms): 12 to 13 s each on one H200.", "single points in HSE06, then DD-PBE0, with the search for lower states, in our DFT code, 6 runs (113 atoms): 15 to 24 s each on one H100.", "relaxations of the film with the guest taken out, in r²SCAN at the searches' cutoff, in our DFT code, 2 runs (112 atoms): 167 to 193 s each on 4 vCPUs (AMD EPYC 9755).", "single points in r²SCAN, with the search for lower states, in our DFT code, 2 runs (112 atoms): 117 to 188 s each on 8 vCPUs (AMD EPYC 9755).", "relaxations at each charge, in r²SCAN at the searches' cutoff, in our DFT code (113 atoms): 90 s on 4 vCPUs (AMD EPYC 9755).", "the free atom in r²SCAN, in our DFT code (1 atoms): 441 s on 8 vCPUs (AMD EPYC).", "the free atom in r²SCAN+rVV10, in our DFT code (1 atoms): 303 s on 8 vCPUs (AMD EPYC).", "the free atom in PBEsol, in our DFT code (1 atoms): 15 s on 8 vCPUs (AMD EPYC).", "the free atom in HSE06, in our DFT code (1 atoms): 33 s on 8 vCPUs (AMD EPYC).", "the free atom in DD-PBE0, in our DFT code (1 atoms): 72 s on 8 vCPUs (AMD EPYC 9755).", "the guest's own crystal, relaxed in r²SCAN, in our DFT code (1 atoms): 53 s on 8 vCPUs (AMD EPYC).", "the guest's own crystal, relaxed in r²SCAN+rVV10, in our DFT code (1 atoms): 241 s on 8 vCPUs (AMD EPYC).", "the guest's own crystal, relaxed in PBEsol, in our DFT code (1 atoms): 17 s on 8 vCPUs (AMD EPYC)."]}